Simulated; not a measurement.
{"formula": "RbK2GeSe3", "space_group": "C2/m", "property": "refractive index and optical absorption", "method": {"name": "r²SCAN+rVV10 by independent particles, moved to HSE06's gap, without excitons, local fields, phonons or spin–orbit coupling", "program": "dft", "known_error": "In our tests on 54 crystals with direct gaps over 1.2 eV, it missed the refractive index measured below the gap by 3% on average, while Abbe numbers were about a quarter too high, and absorption near the edge was often only half the measured."}, "notes": ["The onsets share the error of HSE06's gap. In our tests on 150 semiconductors to which it gave 1 to 4 eV, HSE06 missed the measured gap by 0.3 eV on average, and was up to about 1 eV too narrow in ionic ones.", "Coordinates of k are in the reciprocal axes of the conventional cell.", "The remaining notes are on the crystal's structure and ground state.", "The gap in r²SCAN+rVV10 is typically 20 to 30% too narrow, by our tests."], "values": {"refractive_index_at_long_wavelengths": 2.09, "electronic_permittivity": 4.37, "refractive_index_at_589_nm": 2.22, "refractive_index_at_589_nm_by_polarisation": {"at 50° from c": 2.19, "along b": 2.21, "at 25° from a": 2.25}, "birefringence_at_long_wavelengths": 0.082, "birefringence_at_589_nm": 0.06, "abbe_number": 9.6, "onset_of_direct_absorption_at_1_per_μm_eV": 2.92, "onset_above_band_gap_eV": 0.05, "onset_of_direct_absorption_at_10_per_μm_eV": 3.25, "direct_absorption_at_589_nm_per_μm": 0, "efficiency_of_an_ideal_solar_cell_0.5_μm_thick_by_direct_absorption_percent": 5.4}, "structure": {"cell": {"a": 9.061, "b": 12.955, "c": 8.453, "beta": 115.34}, "sites": [["Rb", "4g", 0, 0.1604, 0], ["K", "4f", 0.25, 0.25, 0.5], ["K", "4i", 0.2906, 0, 0.8205], ["Ge", "4i", 0.3855, 0, 0.3527], ["Se", "4i", 0.1341, 0, 0.3773], ["Se", "8j", 0.0908, 0.3514, 0.7962]], "relaxed_in": "r²SCAN+rVV10", "starting_structure": "a calculated one, made by putting other elements into a structure from the Materials Project or the Crystallography Open Database and relaxing it with the learned potential PET-OMat"}, "ground_state": {"method": "r²SCAN+rVV10", "program": "dft", "energy_above_hull_meV_per_atom": 6, "magnetic_order": "none"}, "notes_on_the_results": {"notes": ["Every transition is moved up by 0.53 eV, which makes the least direct gap 2.92 eV, as in HSE06. The band gap in HSE06 is 2.87 eV, and without phonons nothing is absorbed between the two.", "The transition across r²SCAN+rVV10's least direct gap, at a point near k = (0.36, 0, 0.31), is allowed: its Kane energy 2|p|²/m is 1.35 eV, as a mean over polarisations.", "Some polarisation reaches 1 per μm at 2.92 eV, and at 3.24 eV all of them do, a spread of 0.32 eV. The first polarisation lies at 46° from c and the last at 26° from a, 85° apart.", "Up to 10 eV, the mean ε₂, smoothed by 0.1 eV, has peaks of 2.2 at 3.5 eV, 7.1 at 5.8 eV and 6.3 at 7.1 eV.", "Sunlight (AM1.5G) offers 2.6 mA/cm² above the band gap of 2.87 eV, of which a film 500 nm thick on a mirror, with no reflection at its front, absorbs 2.3. With only the radiative loss of a perfect absorber with that gap, a film's efficiency would be 5.4%."]}, "run_times": {"this_property": ["HSE06 single point with band energies (14 atoms, 3×3×3 k-mesh, bands at 9 k-points): 91 s on 16 vCPUs (Intel Xeon).", "r²SCAN+rVV10 single point with independent-particle optics (14 atoms, 36 k-points, 18-point k-mesh for the optics, 167 bands, k·p interpolation between the k-points): 2.0 min on 4 vCPUs (Intel Xeon).", "r²SCAN+rVV10 single point with independent-particle optics (14 atoms, 36 k-points, 1 k-point for the optics, 28 empty bands): 67 s on 4 vCPUs (Intel Xeon).", "Together these used 37 vCPU-minutes."]}}